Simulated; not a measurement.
{"series": "Guests put into the same voids of amorphous W₂N, in which only the guest changes", "guest": "Rh", "host": "amorphous W₂N", "what": "One extra Rh atom, put in turn into each cell's roomiest void and the roomiest that lies 4.5 Å or more from that, and the lowest way that was found out of the place in which it comes to rest. That can be the site of a host atom, which it has pushed away. These are single hops, often uphill or with neighbours moving too, and not a path across the film.", "method": "Plane-wave PAW DFT in our DFT code, in neutral cells at the host's own lattice, with a Gaussian smearing of 0.1 eV and no vibrational terms. r²SCAN relaxed the atoms to about 0.025 eV/Å, and ran climbing-image elastic bands to 0.06, at the one k-point (¼, ¼, ¼) and without the program's default test that a top has only one unstable direction. Its energies are single points with a search for lower electronic states, on a shifted 2×2×2 mesh, with a smooth cutoff centred on 510 eV, and are extrapolated to no smearing. PBEsol and RPBE have the same structures, scaled to the host's volume in that functional, with no relaxation or search of their own, so a very low barrier can come out negative. They start from r²SCAN's state, or for a foreign guest from V to Ni afresh, with a moment on it.", "search": "The learned potential PET-MAD-S 1.6 let the guest fall, up to six times, to any lower state that it found within 2 Å or behind a barrier under 0.3 eV. It then pulled it in up to 16 directions until it rested in a well 2 Å or more away, and relaxed up to six of those paths. r²SCAN ran up to four of the lowest. From r²SCAN's start, another learned potential then made bands to up to 32 points around the guest, and r²SCAN ran up to three of the lowest. Where r²SCAN met a lower start, both searches proposed again from there, for up to six rounds in all. r²SCAN's lowest band from the last start that moves the guest 1.8 Å or more is given, with any that ends in a well preferred. In 2 of the voids a like guest's result pointed to a much lower path or site, so its path, or its whole structure with this guest in its place, was tried too, with more rounds from any lower start. ", "definitions": "The solution energy is the cell's with the guest, less the host's and that of an atom of the guest's element. Where the host relaxed to a lower state once the guest was taken out, that state is the reference (host_settled_by_eV). The barrier is the path's top over its start, and the top over the element is the sum of those two. Any settling of the glass along the path counts in its top and end. Where the guest's resting place includes the chief moves of a still lower state, which the same cell reached once a guest was taken out in another run, that one is the reference (host_settled_in_another_run_by_eV). An element's reference is its crystal, relaxed in each functional: face-centred cubic Rh. A rate is (kT/h) exp(−barrier/kT), with that prefactor assumed, for a guest that is already at the start. It ignores the hop back, and so is no rate of diffusion. Neighbours lie within 0.45 Å of the sum of the two covalent radii. Charges and volumes are Bader's, and are null where the program warned of unstable basins at or beside the guest, and for Be, whose charges proved erratic. Moments are Hirshfeld's, and in a host that is otherwise no magnet a small one on the cell alone may be an artefact. atoms_near lists those within 3.6 Å of the guest, by their x, y and z from it in Å. band is at the one k-point, and gives each image's distance of the guest from its start in Å, and its energy in eV. Of the other bands, an unfinished one was usually stopped as too high, so its top is no saddle, and one to no well ends under 0.05 eV below its top. band's_warnings are the program's own codes. estimated_change_at_a_relaxed_volume_eV comes from the pressures and the bulk modulus, and isn't included in any value.", "lab_check": "This missed its check. It rests on three loose measurements of Cu's activation energy, with a mark of 25% on average. The last probably includes the energy of solution, and our mean top over the element is 58% under it. We found no value that we could use for amorphous Ta–N, Ta–Si–N, Ti–Si–N, W–N or a carbide. In 32 scored cases in metallic glasses the same barrier was on average 53% off, and too low in all. So these single hops' barriers and rates shouldn't be taken for those of long-range diffusion. No solution energy was checked.", "known_errors": "Sites differ, so in nitrides and carbides a case's mean solution energy has a standard error of about 0.24 eV (34% of its typical size), and its mean barrier one of 0.23 eV (18%). In other hosts those are 0.16 eV (26%) and 0.18 eV (16%). A missed path leaves a barrier too high, and a missed site leaves a solution energy too high and usually its barrier too low. A settling of the glass that no run exposed counts as binding, and leaves a solution energy too low. The later rounds of the search lowered the first round's top by over 0.1 eV in 161 of 791 voids. In 5% of hops the motion across the top is chiefly the host's, so the barrier of the guest's own step may differ. In 15 cases, a search twice as hard from another seed moved 90 solution energies by a mean of 0.24 eV (31% of their mean size): 22 down and 14 up by over 0.1 eV, and at worst by 2.0. It moved 88 barriers by a mean of 0.29 eV (22% of their mean size): 22 down and 24 up by over 0.1 eV, and at worst by 2.5. It moved those 15 cases' mean barriers by a mean of 0.16 eV (12% of their mean size). Going from the one k-point to the mesh moved 1309 barriers of voids and vacancies by a mean of 0.05 eV (5% of their mean size), and a 3×3×3 mesh then moved 16 voids' barriers by a mean of 0.02 eV (1% of their mean size). VASP's r²SCAN, on the same structures, differed from 23 barriers by a mean of 0.005 eV (0.5% of their mean size). The test of a top's order left 13 voids' barriers unchanged, 12 of them in metallic glasses. Three more, in trial cells of nitrides, gave no comparison, as the repeat found a lower start. No larger cell was tried.", "the_host": {"cells": "3 periodic cells with no surface, chosen from four or five for a low energy and no strong Bragg peak, though so small a cell can be partly ordered or demixed. Learned potentials quenched them from the melt (PET-MAD-S 1.6 at about 300 K/ps), with springs to keep hot anions from pairing. The learned PET-MAD-S 1.6 annealed each briefly and kept whichever of 520 or more local disturbances, swaps of unlike atoms among them, lowered it, and r²SCAN relaxed it to about zero stress. Such a glass can still settle further, and a deposited film can be more porous, less pure or crystalline.", "atoms_in_a_cell": {"N": 36, "W": 72}, "in_r²SCAN_without_spin": {"density_g_cm3": 16.05, "one_cell's_rough_bulk_modulus_GPa": 280, "states_at_the_Fermi_level_per_eV_and_atom": 0.44, "mean_Bader_charges_e": {"N": -1.51, "W": 0.76}}}, "over_the_voids": {"solution_energy_eV": {"count": 6, "mean": {"r²SCAN": -0.17, "PBEsol": -0.33, "RPBE": -0.03}, "r²SCAN's_range": [-0.73, 0.9], "r²SCAN's_standard_error": 0.24, "methods'_agreement_beyond_0.05_eV": {"on_each_member's_sign": {"agree": 5, "disagree": 1}, "on_each_pair's_order": {"agree": 12, "disagree": 0, "too_close_to_tell": 3}}}, "barrier_eV": {"count": 6, "mean": {"r²SCAN": 1.6, "PBEsol": 1.58, "RPBE": 1.49}, "r²SCAN's_range": [1.2, 2.2], "r²SCAN's_standard_error": 0.18, "methods'_agreement_beyond_0.05_eV": {"on_each_member's_sign": {"agree": 6, "disagree": 0}, "on_each_pair's_order": {"agree": 10, "disagree": 2, "too_close_to_tell": 3}}}, "top_over_the_element_eV": {"count": 6, "mean": {"r²SCAN": 1.42, "PBEsol": 1.25, "RPBE": 1.45}, "r²SCAN's_range": [0.66, 2.3], "r²SCAN's_standard_error": 0.28, "methods'_agreement_beyond_0.05_eV": {"on_each_member's_sign": {"agree": 6, "disagree": 0}, "on_each_pair's_order": {"agree": 14, "disagree": 1}}}}, "voids": [{"cell": 1, "solution_energy_eV": {"r²SCAN": -0.05, "PBEsol": -0.19, "RPBE": 0.16}, "barrier_eV": {"r²SCAN": 1.24, "PBEsol": 1.15, "RPBE": 1.12}, "top_over_the_element_eV": {"r²SCAN": 1.19, "PBEsol": 0.96, "RPBE": 1.28}, "end_over_start_eV": {"r²SCAN": 0.04, "PBEsol": -0.1, "RPBE": -0.02}, "log10_of_the_hop's_rate_per_s": {"100 °C": {"r²SCAN": -3.9, "PBEsol": -2.7, "RPBE": -2.2, "spread": 1.7}, "400 °C": {"r²SCAN": 3.8, "PBEsol": 4.5, "RPBE": 4.8, "spread": 1.0}}, "in_r²SCAN": {"start's_distance_from_the_void_Å": 0.1, "at_the_start": {"neighbours": {"N": {"count": 2, "shortest_Å": 2.14, "mean_Å": 2.29}, "W": {"count": 8, "shortest_Å": 2.66, "mean_Å": 2.87}}, "charge_e": -0.22, "volume_Å³": 16.5, "moment_μB": 0.0}, "host_atoms_displaced_over_1_Å_at_the_start": {}, "rise_in_the_cell's_pressure_on_insertion_GPa": 0.75, "estimated_change_at_a_relaxed_volume_eV": {"solution_energy": -0.01, "barrier": 0.0}, "at_the_top": {"neighbours": {"N": {"count": 2, "shortest_Å": 2.06, "mean_Å": 2.13}, "W": {"count": 8, "shortest_Å": 2.62, "mean_Å": 2.97}}, "charge_e": 0.04, "volume_Å³": 16.5, "moment_μB": 0.0}, "moving_most_across_the_top": "the guest", "at_the_end": {"neighbours": {"N": {"count": 3, "shortest_Å": 2.19, "mean_Å": 2.23}, "W": {"count": 9, "shortest_Å": 2.58, "mean_Å": 2.86}}, "charge_e": -0.19, "volume_Å³": 15.5, "moment_μB": 0.0}, "jump_Å": 2.23, "neighbours_left_behind": 5, "other_atoms_that_moved_over_1_Å": [], "band": [[0.0, 0.0], [0.4, 0.5], [1.0, 0.8], [1.2, 1.21], [1.7, 0.9], [2.1, 0.28], [2.2, 0.13]], "other_bands'_tops_eV": ["1.21", "2.41 (unfinished)", "2.44 (unfinished)"], "moved_with_spin": false, "rise_in_the_cell's_pressure_from_start_to_top_GPa": 0.16}}, {"cell": 1, "doubts": ["Some of these results are doubtful; see the notes after them."], "solution_energy_eV": {"r²SCAN": -0.54, "PBEsol": -0.6, "RPBE": -0.33}, "barrier_eV": {"r²SCAN": 1.2, "PBEsol": 1.26, "RPBE": 1.04}, "top_over_the_element_eV": {"r²SCAN": 0.66, "PBEsol": 0.67, "RPBE": 0.71}, "end_over_start_eV": {"r²SCAN": 0.78, "PBEsol": 0.7, "RPBE": 0.77}, "log10_of_the_hop's_rate_per_s": {"100 °C": {"r²SCAN": -3.4, "PBEsol": -4.2, "RPBE": -1.1, "spread": 3.1}, "400 °C": {"r²SCAN": 4.1, "PBEsol": 3.7, "RPBE": 5.4, "spread": 1.7}}, "host_settled_by_eV": {"r²SCAN": 1.47}, "in_r²SCAN": {"start's_distance_from_the_void_Å": 0.6, "at_the_start": {"neighbours": {"N": {"count": 1, "shortest_Å": 2.2, "mean_Å": 2.2}, "W": {"count": 8, "shortest_Å": 2.55, "mean_Å": 2.83}}, "charge_e": -0.6, "volume_Å³": 18.3, "moment_μB": 0.0}, "host_atoms_displaced_over_1_Å_at_the_start": {"N": 2, "W": 2}, "rise_in_the_cell's_pressure_on_insertion_GPa": 0.96, "estimated_change_at_a_relaxed_volume_eV": {"solution_energy": -0.03, "barrier": -0.05}, "at_the_top": {"neighbours": {"W": {"count": 8, "shortest_Å": 2.42, "mean_Å": 2.88}}, "charge_e": -0.55, "volume_Å³": 18.7, "moment_μB": 0.0}, "moving_most_across_the_top": "the guest", "at_the_end": {"neighbours": {"N": {"count": 2, "shortest_Å": 2.13, "mean_Å": 2.2}, "W": {"count": 8, "shortest_Å": 2.52, "mean_Å": 2.82}}, "charge_e": -0.36, "volume_Å³": 16.9, "moment_μB": 0.0}, "jump_Å": 2.03, "neighbours_left_behind": 4, "other_atoms_that_moved_over_1_Å": [], "band": [[0.0, 0.0], [0.1, 0.15], [0.5, 0.78], [1.1], [1.6, 1.26], [2.0, 0.92], [2.0, 0.86]], "other_bands'_tops_eV": ["1.40", "1.40", "5.05 (unfinished)"], "moved_with_spin": false, "rise_in_the_cell's_pressure_from_start_to_top_GPa": 0.87}, "notes_on_the_results": {"doubts": ["The host settled by 1.5 eV around this guest, so its cell is no longer quite the one that other guests met."]}}, {"cell": 2, "solution_energy_eV": {"r²SCAN": -0.73, "PBEsol": -0.76, "RPBE": -0.54}, "barrier_eV": {"r²SCAN": 1.44, "PBEsol": 1.26, "RPBE": 1.55}, "top_over_the_element_eV": {"r²SCAN": 0.71, "PBEsol": 0.5, "RPBE": 1.0}, "end_over_start_eV": {"r²SCAN": 1.29, "PBEsol": 1.27, "RPBE": 1.42}, "log10_of_the_hop's_rate_per_s": {"100 °C": {"r²SCAN": -6.5, "PBEsol": -4.1, "RPBE": -8.0, "spread": 3.9}, "400 °C": {"r²SCAN": 2.4, "PBEsol": 3.7, "RPBE": 1.6, "spread": 2.1}}, "in_r²SCAN": {"start's_distance_from_the_void_Å": 1.2, "at_the_start": {"neighbours": {"W": {"count": 8, "shortest_Å": 2.64, "mean_Å": 2.72}}, "charge_e": -0.71, "volume_Å³": 17.1, "moment_μB": 0.0}, "host_atoms_displaced_over_1_Å_at_the_start": {"N": 2}, "rise_in_the_cell's_pressure_on_insertion_GPa": 1.13, "estimated_change_at_a_relaxed_volume_eV": {"solution_energy": -0.02, "barrier": 0.02}, "at_the_top": {"neighbours": {"N": {"count": 3, "shortest_Å": 2.0, "mean_Å": 2.16}, "W": {"count": 8, "shortest_Å": 2.6, "mean_Å": 2.89}}, "charge_e": -0.09, "volume_Å³": 16.3, "moment_μB": 0.0}, "moving_most_across_the_top": "W, 2.8 Å from the guest", "at_the_end": {"neighbours": {"N": {"count": 3, "shortest_Å": 1.99, "mean_Å": 2.09}, "W": {"count": 8, "shortest_Å": 2.59, "mean_Å": 2.92}}, "charge_e": 0.01, "volume_Å³": 16.3, "moment_μB": 0.0}, "jump_Å": 2.03, "neighbours_left_behind": 5, "other_atoms_that_moved_over_1_Å": ["N 2.2", "N 1.3"], "band": [[0.0, 0.0], [0.1, 0.79], [0.1, 0.56], [0.2, 0.95], [0.9, 1.36], [1.9], [2.0, 1.4]], "other_bands'_tops_eV": ["1.96", "2.57 (unfinished)", "3.23 (unfinished)"], "moved_with_spin": false, "rise_in_the_cell's_pressure_from_start_to_top_GPa": -1.1}}, {"cell": 2, "doubts": ["Some of these results are doubtful; see the notes after them."], "solution_energy_eV": {"PBEsol": -0.71, "RPBE": -0.36}, "barrier_eV": {"r²SCAN": 2.2, "PBEsol": 2.16, "RPBE": 1.88}, "top_over_the_element_eV": {"r²SCAN": 1.64, "PBEsol": 1.45, "RPBE": 1.51}, "end_over_start_eV": {"r²SCAN": 0.86, "PBEsol": 0.96, "RPBE": 0.7}, "log10_of_the_hop's_rate_per_s": {"100 °C": {"r²SCAN": -16.8, "PBEsol": -16.3, "RPBE": -12.5, "spread": 4.3}, "400 °C": {"r²SCAN": -3.3, "PBEsol": -3.0, "RPBE": -0.9, "spread": 2.4}}, "host_settled_by_eV": {"r²SCAN": 0.86}, "in_r²SCAN": {"start's_distance_from_the_void_Å": 0.4, "at_the_start": {"neighbours": {"N": {"count": 1, "shortest_Å": 2.39, "mean_Å": 2.39}, "W": {"count": 8, "shortest_Å": 2.48, "mean_Å": 2.69}}, "charge_e": -0.82, "volume_Å³": 16.8, "moment_μB": 0.0, "atoms_near": "N -0.47 -1.54 1.77; W -0.83 2.12 -0.97; W 0.82 -2.39 -0.09; W 1.79 1.41 1.28; W -0.98 0.36 2.41; W -2.14 -1.56 0.61; W -1.49 -1.21 -2.03; W 0.47 0.34 -2.80; W 2.56 -0.60 -1.26; N 1.27 2.66 -0.26; N 1.95 -0.54 2.24; N -1.56 0.97 -2.54; N -3.01 -0.47 -0.84; N 0.27 1.98 2.61; N 3.39 0.40 0.31; N -2.93 -0.05 1.86"}, "host_atoms_displaced_over_1_Å_at_the_start": {"N": 3}, "rise_in_the_cell's_pressure_on_insertion_GPa": 1.54, "estimated_change_at_a_relaxed_volume_eV": {"solution_energy": -0.04, "barrier": -0.12}, "at_the_top": {"neighbours": {"N": {"count": 1, "shortest_Å": 2.2, "mean_Å": 2.2}, "W": {"count": 8, "shortest_Å": 2.4, "mean_Å": 2.81}}, "charge_e": -0.72, "volume_Å³": 17.5, "moment_μB": 0.0}, "moving_most_across_the_top": "the guest", "at_the_end": {"neighbours": {"N": {"count": 1, "shortest_Å": 1.99, "mean_Å": 1.99}, "W": {"count": 12, "shortest_Å": 2.47, "mean_Å": 2.96}}, "charge_e": -0.61, "volume_Å³": 15.8, "moment_μB": 0.0}, "jump_Å": 2.97, "neighbours_left_behind": 5, "other_atoms_that_moved_over_1_Å": ["W 1.1", "N 1.1"], "band": [[0.0, 0.0], [0.1, 0.39], [0.2, 0.85], [0.6, 1.27], [0.8], [0.9, 1.62], [1.6, 2.01], [2.2, 1.57], [2.7, 0.97], [2.9, 1.18], [3.0, 0.77]], "other_bands'_tops_eV": ["2.04", "2.46 (unfinished)", "2.47 (unfinished)", "2.96 (unfinished)", "3.08 (unfinished)"], "moved_with_spin": false, "rise_in_the_cell's_pressure_from_start_to_top_GPa": 1.55}, "notes_on_the_results": {"doubts": ["The host settled by 0.9 eV around this guest, so its cell is no longer quite the one that other guests met."]}}, {"cell": 3, "solution_energy_eV": {"r²SCAN": 0.9, "PBEsol": 0.74, "RPBE": 1.03}, "barrier_eV": {"r²SCAN": 1.4, "PBEsol": 1.27, "RPBE": 1.36}, "top_over_the_element_eV": {"r²SCAN": 2.3, "PBEsol": 2.01, "RPBE": 2.38}, "end_over_start_eV": {"r²SCAN": 0.74, "PBEsol": 0.73, "RPBE": 0.72}, "log10_of_the_hop's_rate_per_s": {"100 °C": {"r²SCAN": -6.0, "PBEsol": -4.3, "RPBE": -5.4, "spread": 1.7}, "400 °C": {"r²SCAN": 2.7, "PBEsol": 3.6, "RPBE": 3.0, "spread": 0.9}}, "in_r²SCAN": {"start's_distance_from_the_void_Å": 1.1, "at_the_start": {"neighbours": {"N": {"count": 2, "shortest_Å": 1.99, "mean_Å": 2.0}, "W": {"count": 7, "shortest_Å": 2.48, "mean_Å": 2.78}}, "charge_e": -0.11, "volume_Å³": 15.4, "moment_μB": 0.0}, "host_atoms_displaced_over_1_Å_at_the_start": {"N": 1}, "rise_in_the_cell's_pressure_on_insertion_GPa": 2.21, "estimated_change_at_a_relaxed_volume_eV": {"solution_energy": -0.08, "barrier": 0.06}, "at_the_top": {"neighbours": {"N": {"count": 1, "shortest_Å": 2.1, "mean_Å": 2.1}, "W": {"count": 10, "shortest_Å": 2.4, "mean_Å": 2.96}}, "charge_e": -0.53, "volume_Å³": 18.3, "moment_μB": 0.0, "atoms_near": "N 1.49 0.07 -1.48; W -1.82 1.55 -0.09; W 0.80 -0.95 2.26; W 1.52 -1.99 -1.25; W 0.42 1.87 2.12; N 2.16 -1.69 0.83; W 2.55 1.50 -0.26; W -2.00 0.28 2.38; W -0.78 -2.95 0.79; W 0.18 3.17 -0.24; W -3.05 -0.98 0.30; W 1.22 1.71 -2.57; N -3.07 0.26 -1.25; N -2.12 -2.49 -0.67"}, "moving_most_across_the_top": "W, 3.0 Å from the guest", "at_the_end": {"neighbours": {"N": {"count": 2, "shortest_Å": 2.09, "mean_Å": 2.14}, "W": {"count": 8, "shortest_Å": 2.41, "mean_Å": 2.84}}, "charge_e": -0.45, "volume_Å³": 17.2, "moment_μB": 0.0}, "jump_Å": 2.15, "neighbours_left_behind": 4, "other_atoms_that_moved_over_1_Å": ["W 2.1"], "band": [[0.0, 0.0], [0.0, 0.2], [0.9, 0.67], [1.5, 0.43], [1.5, 0.57], [1.5, 0.88], [1.6, 1.49], [1.8, 1.37], [2.1, 1.09], [2.6, 0.85], [2.1, 0.95]], "band's_warnings": ["neb_end_point"], "other_bands'_tops_eV": ["1.82", "1.83", "1.91", "1.98", "2.32 (unfinished)", "2.37 (unfinished)"], "proposed_paths_that_gave_no_band": 1, "moved_with_spin": false, "rise_in_the_cell's_pressure_from_start_to_top_GPa": -1.05}}, {"cell": 3, "took_the_site_of_a_host_atom": "W", "barrier_eV": {"r²SCAN": 2.12, "PBEsol": 2.35, "RPBE": 1.99}, "end_over_start_eV": {"PBEsol": 1.69, "RPBE": 1.7}, "log10_of_the_hop's_rate_per_s": {"100 °C": {"r²SCAN": -15.7, "PBEsol": -18.8, "RPBE": -13.9, "spread": 4.9}, "400 °C": {"r²SCAN": -2.7, "PBEsol": -4.4, "RPBE": -1.7, "spread": 2.7}}, "host_settled_in_another_run_by_eV": {"r²SCAN": 0.84}, "in_r²SCAN": {"start's_distance_from_the_void_Å": 2.2, "at_the_start": {"neighbours": {"N": {"count": 1, "shortest_Å": 2.11, "mean_Å": 2.11}, "W": {"count": 9, "shortest_Å": 2.52, "mean_Å": 2.89}}, "charge_e": -0.64, "volume_Å³": 17.6, "moment_μB": 0.0}, "host_atoms_displaced_over_1_Å_at_the_start": {"N": 4, "W": 3}, "rise_in_the_cell's_pressure_on_insertion_GPa": 2.22, "estimated_change_at_a_relaxed_volume_eV": {"solution_energy": -0.13, "barrier": -0.13}, "at_the_top": {"neighbours": {"W": {"count": 9, "shortest_Å": 2.55, "mean_Å": 2.92}}, "charge_e": -0.68, "volume_Å³": 19.5, "moment_μB": 0.0}, "moving_most_across_the_top": "the guest", "at_the_end": {"neighbours": {"W": {"count": 8, "shortest_Å": 2.57, "mean_Å": 2.78}}, "charge_e": -0.73, "volume_Å³": 18.5, "moment_μB": 0.0}, "jump_Å": 1.8, "neighbours_left_behind": 5, "other_atoms_that_moved_over_1_Å": ["W 1.6", "W 1.1"], "band": [[0.0, 0.0], [0.1, 0.07], [0.2, 0.84], [0.2, 0.99], [0.1, 1.11], [0.4, 1.2], [1.4, 2.04], [1.7, 1.7], [1.9, 1.74], [1.9, 1.61], [1.8, 1.77]], "band's_warnings": ["neb_end_point"], "other_bands'_tops_eV": ["3.38", "3.40", "2.64 (unfinished)", "3.88 (unfinished)", "4.17 (unfinished)"], "moved_with_spin": false, "rise_in_the_cell's_pressure_from_start_to_top_GPa": 1.18}}], "run_times": ["a search for paths on the learned potential PET-MAD-S 1.6 (109 atoms): 6,644 s on 16 vCPUs (AMD EPYC).", "r²SCAN relaxations and elastic bands in our DFT code, for a guest in a void, 29 runs (109 atoms): 31 to 155 s each on one H200.", "searches for saddles and their ends with a learned potential, and not DFT, 15 runs (109 atoms): 16 to 221 s each on one shared H100.", "searches for lower electronic states, and single points in r²SCAN, PBEsol and RPBE, in our DFT code, 8 runs (108 to 109 atoms): 32 to 114 s each on one H200.", "a search for paths on the learned potential PET-MAD-S 1.6, 10 runs (109 atoms): 1,411 to 4,209 s each on 4 vCPUs (AMD EPYC, Intel Xeon).", "r²SCAN relaxations and elastic bands in our DFT code, for a guest in a void, 4 runs (109 atoms): 54 to 119 s each on one H100.", "searches for lower electronic states, and single points in r²SCAN, PBEsol and RPBE, in our DFT code, 3 runs (108 to 109 atoms): 38 to 116 s each on one H100.", "r²SCAN relaxation of an element's crystal in our DFT code (1 atoms): 9 s on 8 vCPUs (AMD EPYC).", "PBEsol relaxation of an element's crystal in our DFT code (1 atoms): 7 s on 8 vCPUs (AMD EPYC).", "RPBE relaxation of an element's crystal in our DFT code (1 atoms): 9 s on 8 vCPUs (AMD EPYC)."]}